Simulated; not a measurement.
{"formula": "Na2Tl3RuO6", "space_group": "C2/m", "property": "magnetic ordering temperature, exchange couplings and magnons", "method": {"name": "r²SCAN linear response, with a classical Monte Carlo", "program": "The DFT code and UppASD 6.0.2"}, "notes": ["These values belong to the calculated collinear order, which may well not be the real one, and another order would have others.", "The spins are turned slightly, with all the electrons free to relax, and the energy is mapped on E = −Σ J e·e over pairs of unit vectors, so a positive J favours parallel spins.", "The Curie–Weiss temperature is much rougher than an ordering temperature, and can have the wrong sign where couplings compete.", "A coupling's neighbours are the number of such pairs that an atom of its first site has, on average.", "The values leave out spin–orbit coupling.", "The remaining notes are on the crystal's structure and ground state.", "Without a U, r²SCAN can turn an insulating oxide or halide with moments into a metal.", "The magnetic orders were compared without spin–orbit coupling, which is strong on Ru, and can change which is lowest.", "r²SCAN can give a metal moments that are too large, or that the real one lacks, and can choose the wrong order."], "caution": "Some of these results are doubtful; see the notes after them.", "structure": {"cell": {"a": 5.791, "b": 10.554, "c": 5.976, "beta": 108.79}, "sites": [["Na", "4g", 0, 0.166, 0], ["Tl", "2c", 0, 0, 0.5], ["Tl", "4h", 0, 0.3313, 0.5], ["Ru", "2b", 0, 0.5, 0], ["O", "4i", 0.3033, 0, 0.2174], ["O", "8j", 0.2111, 0.3732, 0.1964]], "relaxed_in": "r²SCAN", "starting_structure": "a calculated one from the Alexandria database"}, "values": {"curie_temperature_K": 296, "mean_field_temperature_K": 381, "curie_weiss_temperature_K": 381, "model_keeps_the_order": true, "magnon_bandwidth_meV": 289, "spin_wave_stiffness_meV_Å2": 1190, "exchange_stiffness_pJ_per_m": 3.6, "mean_spins_with_what_they_induce_μB": {"Ru": 1.3}, "chief_couplings": [{"pair": "Ru–Ru", "distance_Å": 5.79, "neighbours": 2, "J_meV": -4.6}, {"pair": "Ru–Ru", "distance_Å": 5.98, "neighbours": 2, "J_meV": 23.3}, {"pair": "Ru–Ru", "distance_Å": 6.02, "neighbours": 4, "J_meV": 1.9}, {"pair": "Ru–Ru", "distance_Å": 6.85, "neighbours": 2, "J_meV": 12.2}, {"pair": "Ru–Ru", "distance_Å": 7.8, "neighbours": 4, "J_meV": 2.8}, {"pair": "Ru–Ru", "distance_Å": 9.12, "neighbours": 4, "J_meV": 2.9}, {"pair": "Ru–Ru", "distance_Å": 13.7, "neighbours": 2, "J_meV": 4.9}]}, "ground_state": {"method": "r²SCAN", "program": "dft", "energy_above_hull_meV_per_atom": 85, "magnetic_order": "ferromagnetic"}, "notes_on_the_results": {"notes": ["An oxide or a halide without a gap is often a false metal, whose couplings can be far from the real crystal's.", "In this calculation it is a metal.", "All of one atom's couplings add up to: Ru +98.4 meV. The model fades them out between 12 and 24 Å, and each sum is of the faded ones, though the chief couplings are given whole.", "In the model this order is stable against every small turn, so no spiral, canting or other order lies lower.", "The magnons are from linear spin-wave theory without anisotropy. Their stiffness is the geometric mean of three principal values that run from 680 to 2800 meV Å². The higher magnons would be broadened by the electrons' spin flips.", "The response is on a k-mesh of 525 points, with a smearing of 0.1 eV.", "A metal's distant couplings converge slowly. In our test on 142 metals of up to 16 atoms, by the force theorem, a k-mesh 1.5 times as fine, with the couplings faded out by 36 Å, changed the mean-field temperature by a median 1%. It changed those stiffnesses and magnon speeds that we would give as values by a median 3%, and one in ten by over 14%, and it reversed the order's stability against small turns in 9 of the metals."]}, "run_times": {"this_property": ["r²SCAN single point (12 atoms, 100 k-points, spin-polarised, light settings): 7 s on 4 vCPUs (AMD EPYC).", "r²SCAN single point with exchange couplings (12 atoms, 525 k-points, spin-polarised): 4.2 min on 8 vCPUs (Intel Xeon).", "UppASD, classical Heisenberg Monte Carlo temperature scan with the model's ground state and spin waves (1 spin and 167 couplings per cell, supercells of some thousands of spins): 2.9 min on 2 vCPUs (AMD EPYC).", "Together these used 40 vCPU-minutes."]}}